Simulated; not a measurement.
{"property": "adsorption energy", "adsorbate": "AlEt3", "adsorbate_name": "triethylaluminium", "adsorbate_formula": "C6H15Al", "surface": "bare C54-TiSi₂(001)", "series": ["Adsorption of compounds of Al on bare C54-TiSi₂(001), changing the ligands", "Adsorption of AlEt3 on bare silicides and aluminides, changing the compound"], "definition": "The energy of the slab with one adsorbate, less those of the relaxed clean slab and the free adsorbate, so that a negative one means binding. It has no zero-point, thermal or spin–orbit term.", "method": "Plane-wave PAW DFT, with a dipole correction and Gaussian smearing of 0.2 eV, extrapolated to none. r²SCAN+rVV10 relaxed the slabs at a cutoff of 570 eV with a shifted 2×2 mesh, and their energies are single points with a Γ-centred 3×3 mesh. rev-vdW-DF2, vdW-DF2 and optB88-vdW each relaxed the lowest structure and its references again, with no search of its own (so a looser form may be lower in it) and with the slab scaled to its own lattice, at 510 eV (570 for vdW-DF2 and optB88-vdW). The free adsorbate is in a box, at Γ with 0.01 eV of smearing, relaxed from a conformer that the learned potential OrbMol chose. The DFT code's cutoffs are the middle of a smooth edge, and its single points have its search for lower electronic states. The slab's runs have no spin.", "slab": "The slab was cut from the bulk crystal, with 4 atomic layers. The lowest 2 are held at the bulk's places. Its cell has 32 Ti and 64 Si, and one adsorbate on one side, which is 0.64 per nm².", "search": "The learned potential PET-MAD with D3 and another learned potential proposed poses from 240 starts and 48 further moves. DFT took a few steps in 10 trials, and went on to relax 4. The search was for the whole molecule, and didn't look for its reactions, whose products may lie much lower. Starts were put in contact, so a barrier may lie between the gas and a structure here.", "known_errors": "This sort of face wasn't checked against measurements. On others r²SCAN+rVV10 mostly bound small adsorbates too strongly, with mean errors of 23% for atoms, radicals and CO on bare metals, 31% for other molecules there and 41% on bare conducting compounds. Against the RPA on its own structures, on Cu, Ru, Mo and TiN, r²SCAN+rVV10 bound molecules more strongly by 0.42 eV on average (44%, in 38 cases), and atoms and radicals by 0.45 eV (12%, in 17). rev-vdW-DF2 did so by 21% and 13%. In 70 random cases, two searches that were at least as thorough as this one differed by over 0.05 eV in five (by up to 1.2 eV, or about 50%), and in a sixth only one of them found a minimum with the molecule whole. So a lower structure is missed in a few per cent or more. In 25 cases, 1.3 to 2 times the area moved the energy by 0.02 eV on average (1%), and 0.19 at most. On ten metallic faces two more held layers moved CO's and O's energies by 0.06 eV on average (2%), and by 0.13 at most.", "notes": ["This four-layer slab takes a slight (2×1) distortion, which is calculated and not a measured one.", "The energies count from a single molecule, but its vapour can be largely dimers or larger clusters, from which it would bind less strongly.", "The energies here count from a higher, metastable form."], "adsorption_energy_eV": {"r²SCAN+rVV10": -2.25, "rev-vdW-DF2": -2.1, "vdW-DF2": null, "optB88-vdW": null}, "why_null": {"vdW-DF2": "The slab doesn't keep its form in that functional, where atoms of the clean one moved by up to 1.0 Å.", "optB88-vdW": "The slab doesn't keep its form in that functional, where atoms of the clean one moved by up to 1.1 Å."}, "agreement": "The 2 functionals agree on the sign. They span 0.15 eV, or 7% of r²SCAN+rVV10's value.", "log10_of_the_desorption_rate_per_s": {"about": "Only an estimate, which takes the binding energy for the barrier. Its prefactor of 1e16 per second is assumed, and could be off by two or three powers of ten. Each 0.1 eV of error in the energy is about another, and r²SCAN+rVV10 mostly binds too strongly, so the true rate is probably higher, and may lie outside the range. A reaction may come first.", "150 °C": {"r²SCAN+rVV10": -11, "range_over_the_functionals": [-11, -9]}, "300 °C": {"r²SCAN+rVV10": -4, "range_over_the_functionals": [-4, -2]}}, "in_r²SCAN+rVV10": {"geometry": {"about": "A bond here is a distance within 0.4 Å of the sum of two covalent radii, or 0.3 Å with H.", "binding": "2 of its C are each bonded to 1 Ti of the surface; 3 of its H are each bonded to 1 Ti of the surface; its Al is bonded to 1 Si and 1 Ti of the surface.", "bonds_to_the_surface": {"adsorbate C (which had bonds to 1 C, 2 H and 1 Al) to surface Ti": {"ang": [2.46], "bond_index_ICOBI": [0.24]}, "adsorbate H (which had bonds to 1 C) to surface Ti": {"ang": [2.06, 2.18, 2.19], "bond_index_ICOBI": [0.06, 0.05, 0.05]}, "adsorbate Al (which had bonds to 3 C) to surface Ti": {"ang": [2.97], "bond_index_ICOBI": [0.14]}, "adsorbate Al (which had bonds to 3 C) to surface Si": {"ang": [2.54], "bond_index_ICOBI": [0.56]}, "adsorbate C (which had bonds to 1 C and 3 H) to surface Ti": {"ang": [2.64], "bond_index_ICOBI": [0.11]}}, "height_of_its_lowest_Al_over_the_outermost_Si_and_Ti_ang": 2.44, "its_most_changed_bonds_free_and_adsorbed_ang": {"Al–C": [[1.963, 2.079], [1.963, 2.017], [1.963, 2.002]], "C–H": [[1.099, 1.116], [1.092, 1.109], [1.093, 1.108], [1.094, 1.109]]}, "angles_free_and_adsorbed_deg": {"at its bonded Al": [[119.9, 120.0, 120.1], [106.4, 110.7, 112.5]]}, "largest_move_in_the_slab_but_for_H_ang": {"Si": 0.19}, "shortest_distance_to_its_periodic_images_ang": 5.76}, "parts_of_the_energy_eV": {"straining_the_slab": 0.23, "straining_the_adsorbate": 1.09, "between_its_periodic_images_without_the_slab": 0.0, "joining_the_two_in_those_shapes": -3.57}, "rVV10's_term_within_the_whole_eV": -0.66, "bader_charges_e": {"net_on_the_adsorbate's_atoms": -0.12, "at_its_closest_bonds_before_and_after": {"adsorbate C (which had bonds to 1 C, 2 H and 1 Al)": [-0.7, -0.71], "adsorbate Al (which had bonds to 3 C)": [2.32, 2.28], "surface Si": [-0.58, -0.98], "adsorbate H (which had bonds to 1 C)": [-0.03, -0.08]}}, "dipole_of_the_free_adsorbate_debye": 0.01, "work_function_clean_and_covered_eV": [3.84, 3.65], "d_band_centre_of_the_clean_site_from_the_fermi_level_eV": {"Ti": 0.97}, "other_relaxed_structures": [{"binding": "3 of its C are each bonded to 1 Ti of the surface; its Al is bonded to 1 Si of the surface; 4 of its H are each bonded to 1 Ti of the surface.", "closest_bonds": ["adsorbate C (which had bonds to 1 C, 2 H and 1 Al) to surface Ti, 2.30 Å", "adsorbate Al (which had bonds to 3 C) to surface Si, 2.53 Å"], "energy_from_the_same_zero_eV": -2.2}], "structure": {"about": "In Å, from the slab's nearest atom, with z along the outward normal.", "cell_ang": [[12.547, 0.0, 0.0], [-1.763, 12.492, 0.0], [0.0, 0.0, 27.0]], "adsorbate": ["Al 1.41 1.24 2.30", "C 1.05 4.33 2.54", "C 1.07 2.98 3.26", "H 1.96 4.46 1.93", "H 0.13 4.41 1.94", "H 1.03 5.20 3.21", "H 0.13 2.88 3.82", "H 1.85 3.02 4.03", "C 0.15 -1.20 3.34", "C -0.24 -0.02 2.45", "H 0.67 -0.87 4.24", "H -0.73 -1.77 3.67", "H 0.82 -1.89 2.83", "H -1.01 -0.40 1.74", "H -0.85 0.69 3.02", "C 4.34 1.14 2.64", "C 3.06 0.45 3.12", "H 4.17 2.16 2.25", "H 5.12 1.25 3.40", "H 4.82 0.52 1.86", "H 2.96 0.59 4.21", "H 3.16 -0.63 2.98"], "nearest_atoms_of_the_slab": ["Ti 0.00 0.00 0.00", "Ti 0.94 4.58 -0.08", "Ti 4.59 1.46 -0.10", "Si 1.86 1.92 -0.11", "Si 5.41 -1.25 -0.10", "Si 3.69 3.90 -0.21", "Si -2.80 0.66 -0.20", "Si -1.76 -2.40 -0.19", "Si -0.95 2.63 -0.12", "Si -1.86 5.05 -0.15", "Si 0.79 -2.51 -0.16", "Si 2.75 -0.59 -0.21", "Si 7.23 0.74 -0.18", "Si 2.65 6.92 -0.18", "Si 0.12 7.05 -0.17", "Si 6.22 3.80 -0.16"]}}, "as_the_other_functionals_relaxed_it": {"rev-vdW-DF2": {"lattice_longer_by_percent": 0.6, "binding": "3 of its C are each bonded to 1 Ti of the surface; 3 of its H are each bonded to 1 Ti of the surface; its Al is bonded to 1 Si and 1 Ti of the surface.", "bond_from_its_C_to_Ti_ang": 2.47}}, "orbital_levels_from_the_vacuum_eV": {"about": "An empty level within 1.2 eV of the vacuum is left out.", "r²SCAN+rVV10": {"free_adsorbate": {"highest_filled": -5.91}}}, "runs_below": "They are those on the slab with its adsorbate, and any that ran out of memory. The references' had like inputs, and are left out with their warnings. The first steps were stopped after six on purpose, which the DFT code can call a failure.", "run_times": ["relaxations with a learned potential, and not DFT (118 atoms): 48 s on one shared H100.", "search for poses with the learned potential PET-MAD-S 1.6.0 and D3 (118 atoms): 2,033 s on 16 vCPUs (AMD EPYC).", "r²SCAN+rVV10 first steps from several poses in the DFT code, 3 runs (118 atoms): 382 to 1,968 s each on 8 vCPUs (AMD EPYC, Intel Xeon).", "r²SCAN+rVV10 relaxation, 4 runs (118 atoms): 246 to 2,097 s each on 8 vCPUs (AMD EPYC, Intel Xeon).", "r²SCAN+rVV10 single point, 2 runs (118 atoms): 284 to 424 s each on 16 vCPUs (AMD EPYC, Intel Xeon).", "rev-vdW-DF2 relaxation (118 atoms): 325 s on 8 vCPUs (Intel Xeon).", "rev-vdW-DF2 single point (118 atoms): 191 s on 16 vCPUs (Intel Xeon).", "vdW-DF2 relaxation (118 atoms): 1,345 s on 8 vCPUs (Intel Xeon).", "vdW-DF2 single point (118 atoms): 106 s on 16 vCPUs (AMD EPYC).", "optB88-vdW relaxation (118 atoms): 681 s on 8 vCPUs (AMD EPYC).", "optB88-vdW single point (118 atoms): 138 s on 16 vCPUs (Intel Xeon)."]}